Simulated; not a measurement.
{"formula": "MgS", "space_group": "Fm-3m", "property": "relaxed structure and ground state", "method": {"name": "BLYP", "program": "dft", "in_general": "The crystal is relaxed with density functional theory in a plane-wave PAW code, using BLYP, a GGA functional, with spin. DFT starts from a learned potential's guess (PET-MAD or PET-OMat) where that lies near the starting structure, and from the starting structure too where the guess goes far. A few collinear magnetic orders are tried wherever a moment survives, and the relaxation keeps the starting symmetry unless such an order lowers it. All this is at 0 K, for perfectly ordered crystals, without zero-point energy, spin–orbit coupling, a Hubbard U or long-range dispersion forces."}, "structure": {"cell": {"a": 5.29}, "sites": [["Mg", "4a", 0, 0, 0], ["S", "4b", 0.5, 0.5, 0.5]], "relaxed_in": "BLYP", "starting_structure": "a measured one from the Crystallography Open Database", "before_relaxation": {"space_group": "Fm-3m", "cell": {"a": 5.203}, "sites": [["Mg", "4a", 0, 0, 0], ["S", "4b", 0.5, 0.5, 0.5]]}}, "values": {"volume_Å3_per_atom": 18.5, "density_g_per_cm3": 2.53, "formation_energy_eV_per_atom": -1.539, "band_gap_eV": 2.72, "least_direct_gap_eV": 3.49, "magnetic_order": "none"}, "measured": ["Measured at an unlisted temperature: a = 5.203 Å (Wyckoff, Crystal Structures, volume 1, 1963; COD 9008672). The relaxed volume is 5.1% larger."], "notes_on_the_results": {"notes": ["Relaxed MgS: space group Fm-3m, 2 atoms in the primitive cell, 18.50 Å³ per atom, 2.53 g/cm³", "Neighbours: Mg has 6 S at 2.64 Å [MgS₆ octahedron]. S has 6 Mg at 2.64 Å. The shortest Mg–Mg distance is 3.74 Å.", "Formation energy: −1.539 eV per atom, from hcp Mg (space group P6_3/mmc) and orthorhombic S₈ (space group Fddd).", "Magnetism: no moments survive from a start with parallel spins.", "Band gap (BLYP): 2.72 eV, indirect, from Γ to X. The least direct gap is 3.49 eV, at Γ."]}, "run_times": {"this_calculation": ["BLYP single point, 2 runs (2 atoms): 1 s (6×6×6 k-mesh, spin-polarised) and 2 s (1,024 k-points) on 4 vCPUs (Intel Xeon).", "BLYP relaxation (2 atoms, 6×6×6 k-mesh, 5 steps): 3 s on 4 vCPUs (Intel Xeon).", "BLYP single point with band energies, 4 runs (2 atoms, 6×6×6 k-mesh): from 1 s (bands at 18 k-points) to 3 s (bands at 68 k-points) on 4 vCPUs, summing to 6 s.", "Together these used 48 vCPU-seconds."]}}